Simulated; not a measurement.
{"subject": "Diffusion of Y along the coincidence interface of Cu(111) with N-terminated TiN(111)", "series": ["Solutes and the host's own atoms diffusing along the coincidence interface of Cu(111) with N-terminated TiN(111), in which the moving element changes", "Diffusion of Y along interfaces of Cu (fcc), in which the liner or cap changes"], "method": "Plane-wave PAW r²SCAN, at a cutoff of 510 eV, with no spin–orbit coupling, zero-point energy, tunnelling or entropy. The periodic cell has 147 sites and one defect, 8.8 Å from its images. Its size is fixed, as are the atoms at its second interface, 14.0 Å away through the Cu and 8.9 Å on the other side. The perfect crystal's cell has 108 sites, and meshes that are about as dense. A learned potential proposed the defect's forms and the hops between them, some of several atoms at once, from 4.5 Å into the Cu, where heights are negative, to 1.0 Å beyond the interface. The guest wasn't tried on the sites of the TiN or inside that, where it may lie lower. An optimiser of ours then relaxed on r²SCAN's forces the forms that might be lowest, and the forms and saddles of the lowest routes, aiming at 0.03 eV/Å, on 6 k-points and with a Gaussian smearing of 0.25 eV. Those runs had no spin. It passed by those of the host's hops that the potential, corrected by the case's DFT results, put about 0.3 eV or more under their route's top. Hops in which atoms pass from site to site in a ring round the cell were left out. Each relaxed hop was traced from end to end, in steps that move no atom by more than about 1 Å, so a short one may have no points but its ends and its top. No frequencies were calculated. Each energy is a single point on 36 k-points, with a search for lower electronic states, extrapolated from a smearing of 0.15 eV. There the program solves a few k-points and interpolates to the rest, and the search's trials take a coarser mesh. The other methods are such single points on r²SCAN's deciding structures, on 36 k-points, scaled to their own volume of Cu: PBEsol (480 eV, lengths × 0.9964) and RPBE (480 eV, lengths × 1.0269). Lengths, charges and moments are r²SCAN's. A route is a chain of hops that carries Y on without end, at least partly along the named direction, and its migration barrier is its highest point over that defect's lowest form. A guest and its vacancy or extra atom travel together, within about half the cell's width, so routes on which they part are left out. Each activation energy counts from the lowest state in its own cell, so where the interface binds the mover it can have a higher one than the crystal and still carry more. An activation energy adds the cost of forming that defect from the lowest state of Y in the same cell, with the host's atoms taken from or given to the perfect crystal.", "known_errors": "In random cases without a gap, a second search, twice as hard and on another potential, changed the easiest direction's value by 0.03 eV on average (2% of the mean value), and by over 0.1 eV in 4 of 32, and the other direction's by 0.02 eV on average (1% of the mean value), and by over 0.1 eV in 3 of 32. In tests, mostly of metals' grain boundaries, a new search in a cell of about twice the area changed the easiest direction's value by 0.15 eV on average (8% of the mean value), and by over 0.1 eV in 7 of 12, and the other direction's by 0.13 eV on average (6% of the mean value), and by over 0.1 eV in 3 of 11. One ordered boundary or interface at 0 K isn't a real one, which is more disordered and has many routes.", "lab_check": "This sort missed its lab check, of activation energies along wires' interfaces. Differences between liners or caps were off by 0.39 eV, or 128% of their measured size. Real liners and caps are often amorphous, and ours are crystals.", "clean_interface": {"method": "r²SCAN", "surface_cells_of_wire_and_partner": [4, 3], "angle_between_their_shortest_lattice_vectors_deg": 30.0, "wire_strain_percent": 0, "partner_principal_strains_percent": [-2.4, -2.4], "wire_thickness_A": 14.0, "partner_thickness_A": 8.9, "wire_atoms_in_a_full_layer": 12, "wire_atoms_added_at_the_interface": 0, "wires_outer_layers": [{"atoms": 12, "spacing_from_the_partners_first_layer_A": 1.69}], "pairs_across_the_interface": {"Cu-N": {"shortest_A": 1.9, "within_2.44_A": {"pairs_per_nm2": 31.6, "mean_A": 2.13}}, "Cu-Ti": {"shortest_A": 2.81, "within_3.5_A": {"pairs_per_nm2": 27.1, "mean_A": 3.06}}}, "work_of_separation_J_m2": 2.07, "work_of_parting_one_layer_within_the_wire_J_m2": 3.47, "found_by": "learned potentials' searches over translations and the number of the wire's atoms, with the lowest forms relaxed in r²SCAN. The orientation and termination were chosen, and the interface was kept sharp."}, "doubts": ["Some of these results are doubtful; see the notes after them."], "in_the_perfect_crystal": [{"defect": "Y on a site", "searched": {"PET-MAD": {"starts": 5, "forms": 1}, "r²SCAN": {"forms": 1}}, "forms": [{"form": "A", "Y": {"neighbours_A": {"Cu": [2.68, 2.68, 2.68, 2.68, 2.68, 2.68, 2.68, 2.68, 2.68, 2.68, 2.68, 2.68]}, "next_atom_beyond_those_A": 3.55, "Voronoi_volume_A3": 13.6, "from_the_nearest_Cu_site_A": 0.0, "Bader_charge_e": 1.51}, "over_the_lowest_form_eV": {"r²SCAN": 0.0}}], "lowest_form_over_the_lowest_state_of_Y_here_eV": {"r²SCAN": 0.0, "PBEsol": 0.0, "RPBE": 0.0}}, {"defect": "Y in place of Cu, with one Cu vacancy", "searched": {"PET-MAD": {"starts": 20, "forms": 6, "paths": 20}, "r²SCAN": {"forms": 2, "paths": 1, "further_tops_looked_at": 1}}, "forms": [{"form": "A", "Y": {"neighbours_A": {"Cu": [2.57, 2.57, 2.57, 2.57, 2.76, 2.76, 3.01, 3.01, 3.01, 3.01, 3.01, 3.02, 3.27]}, "next_atom_beyond_those_A": 3.62, "Voronoi_volume_A3": 16.2, "from_the_nearest_Cu_site_A": 0.83, "Bader_charge_e": 1.62}, "emptiest_Cu_site_before_it_was_emptied": {"neighbours_A": {"Cu": [2.53, 2.53, 2.53, 2.53, 2.53, 2.53, 2.53, 2.53, 2.53, 2.53, 2.53, 2.53]}, "next_atom_beyond_those_A": 3.58, "Voronoi_volume_A3": 11.4}, "nearest_atom_to_that_site_now_A": 1.69, "Y_to_that_A": 1.69, "over_the_lowest_form_eV": {"r²SCAN": 0.0}}, {"form": "B", "Y": {"neighbours_A": {"Cu": [2.67, 2.68, 2.68, 2.68, 2.68, 2.68, 2.68, 2.69, 2.69, 2.69, 2.7, 2.7]}, "next_atom_beyond_those_A": 3.53, "Voronoi_volume_A3": 13.7, "from_the_nearest_Cu_site_A": 0.03, "Bader_charge_e": 1.52}, "emptiest_Cu_site_before_it_was_emptied": {"neighbours_A": {"Cu": [2.53, 2.53, 2.53, 2.53, 2.53, 2.53, 2.53, 2.53, 2.53, 2.53, 2.53, 2.53]}, "next_atom_beyond_those_A": 3.58, "Voronoi_volume_A3": 11.4}, "nearest_atom_to_that_site_now_A": 2.37, "Y_to_that_A": 4.35, "over_the_lowest_form_eV": {"r²SCAN": 0.67}}], "lowest_form_over_the_lowest_state_of_Y_here_eV": {"r²SCAN": 0.42, "PBEsol": 0.55, "RPBE": 0.42}, "main_hops": [{"hop": 1, "between_forms": ["A", "B"], "atoms_that_move_A": [["Cu", 2.36], ["Y", 1.67]], "Y_at_the_top": {"neighbours_A": {"Cu": [2.61, 2.62, 2.62, 2.65, 2.69, 2.7, 2.78, 2.78, 2.79, 2.79, 2.85, 2.86]}, "next_atom_beyond_those_A": 3.29, "Voronoi_volume_A3": 14.4, "Bader_charge_e": 1.56}, "top_over_its_two_ends_eV": {"r²SCAN": [0.88, 0.21]}, "top_over_the_lowest_form_eV": {"r²SCAN": 0.88}}], "lowest_route_in_any_direction": {"hops_in_a_repeat": 7, "repeat_A": 2.53, "highest_hop": 1, "migration_barrier_eV": {"r²SCAN": 0.88, "PBEsol": 0.88, "RPBE": 0.72}}}, {"defect": "Y as an interstitial, or on a site beside an interstitial Cu atom", "not_calculated": "The learned potential put this defect's forms, and any routes that it found, over 1 eV above another's."}], "at_the_interface": [{"defect": "Y on a site", "searched": {"PET-MAD": {"starts": 20, "forms": 4}, "r²SCAN": {"forms": 1}}, "forms": [{"form": "A", "Y": {"height_A": -0.62, "neighbours_A": {"N": [2.22, 2.23, 2.34]}, "next_atom_beyond_those_A": 2.61, "Voronoi_volume_A3": 12.3, "from_the_nearest_Cu_site_A": 0.66, "Bader_charge_e": 1.72}, "over_the_lowest_form_eV": {"r²SCAN": 0.0}}], "lowest_form_over_the_lowest_state_of_Y_here_eV": {"r²SCAN": 0.43, "PBEsol": 0.24, "RPBE": 0.37}}, {"defect": "Y in place of Cu, with one Cu vacancy", "searched": {"PET-MAD": {"starts": 96, "forms": 50, "paths": 86}, "r²SCAN": {"forms": 9, "paths": 9, "further_tops_looked_at": 6}}, "forms": [{"form": "A", "Y": {"height_A": -0.65, "neighbours_A": {"N": [2.2, 2.26, 2.31]}, "next_atom_beyond_those_A": 2.56, "Voronoi_volume_A3": 13.9, "from_the_nearest_Cu_site_A": 0.72, "Bader_charge_e": 1.8}, "emptiest_Cu_site_before_it_was_emptied": {"height_A": -0.81, "neighbours_A": {"N": [2.17, 2.18]}, "next_atom_beyond_those_A": 2.51, "Voronoi_volume_A3": 10.9}, "nearest_atom_to_that_site_now_A": 2.17, "Y_to_that_A": 2.17, "over_the_lowest_form_eV": {"r²SCAN": 0.0}}, {"form": "B", "Y": {"height_A": -0.64, "neighbours_A": {"N": [2.19, 2.25, 2.32]}, "next_atom_beyond_those_A": 2.56, "Voronoi_volume_A3": 13.8, "from_the_nearest_Cu_site_A": 0.69, "Bader_charge_e": 1.79}, "emptiest_Cu_site_before_it_was_emptied": {"height_A": -0.81, "neighbours_A": {"N": [2.17, 2.18]}, "next_atom_beyond_those_A": 2.51, "Voronoi_volume_A3": 10.9}, "nearest_atom_to_that_site_now_A": 2.19, "Y_to_that_A": 2.19, "over_the_lowest_form_eV": {"r²SCAN": 0.07}}, {"form": "C", "Y": {"height_A": -0.64, "neighbours_A": {"N": [2.15, 2.26, 2.47], "Cu": [2.66, 2.73, 2.73]}, "next_atom_beyond_those_A": 2.77, "Voronoi_volume_A3": 13.5, "from_the_nearest_Cu_site_A": 0.51, "Bader_charge_e": 1.79}, "emptiest_Cu_site_before_it_was_emptied": {"height_A": -0.81, "neighbours_A": {"N": [2.17, 2.18]}, "next_atom_beyond_those_A": 2.51, "Voronoi_volume_A3": 10.9}, "nearest_atom_to_that_site_now_A": 1.97, "Y_to_that_A": 2.66, "host_atoms_well_off_their_sites": 1, "over_the_lowest_form_eV": {"r²SCAN": 0.42}}, {"form": "D", "Y": {"height_A": -0.71, "neighbours_A": {"N": [2.17, 2.28, 2.48], "Cu": [2.55, 2.64, 2.71, 2.75]}, "next_atom_beyond_those_A": 2.84, "Voronoi_volume_A3": 14.0, "from_the_nearest_Cu_site_A": 0.52, "Bader_charge_e": 1.81}, "emptiest_Cu_site_before_it_was_emptied": {"height_A": -0.81, "neighbours_A": {"N": [2.17, 2.18]}, "next_atom_beyond_those_A": 2.51, "Voronoi_volume_A3": 10.9}, "nearest_atom_to_that_site_now_A": 2.17, "Y_to_that_A": 2.17, "over_the_lowest_form_eV": {"r²SCAN": 0.67}}, {"form": "E", "Y": {"height_A": -0.63, "neighbours_A": {"N": [2.24, 2.25, 2.28]}, "next_atom_beyond_those_A": 2.64, "Voronoi_volume_A3": 12.4, "from_the_nearest_Cu_site_A": 0.77, "Bader_charge_e": 1.74}, "emptiest_Cu_site_before_it_was_emptied": {"height_A": -0.96, "neighbours_A": {"N": [1.9], "Cu": [2.44, 2.44, 2.44, 2.51, 2.51, 2.51, 2.56, 2.56, 2.56]}, "next_atom_beyond_those_A": 3.3, "Voronoi_volume_A3": 10.6}, "nearest_atom_to_that_site_now_A": 1.82, "Y_to_that_A": 4.42, "host_atoms_well_off_their_sites": 4, "over_the_lowest_form_eV": {"r²SCAN": 0.88}}], "lowest_form_over_the_lowest_state_of_Y_here_eV": {"r²SCAN": 0.0, "PBEsol": 0.0, "RPBE": 0.0}, "main_hops": [{"hop": 1, "between_forms": ["B", "D"], "atoms_that_move_A": [["Y", 1.74]], "Y_at_the_top": {"height_A": -0.73, "neighbours_A": {"N": [2.14, 2.28]}, "next_atom_beyond_those_A": 2.53, "Voronoi_volume_A3": 14.8, "Bader_charge_e": 1.84}, "top_over_its_two_ends_eV": {"r²SCAN": [0.78, 0.18]}, "top_over_the_lowest_form_eV": {"r²SCAN": 0.85}}, {"hop": 2, "between_forms": ["A", "E"], "atoms_that_move_A": [["Cu", 2.37]], "Cu_at_the_top": {"height_A": -0.9, "neighbours_A": {"N": [1.99], "Cu": [2.31, 2.38, 2.42, 2.45]}, "next_atom_beyond_those_A": 2.78, "Voronoi_volume_A3": 13.2, "Bader_charge_e": 0.25}, "top_over_its_two_ends_eV": {"r²SCAN": [0.97, 0.09]}, "top_over_the_lowest_form_eV": {"r²SCAN": 0.97}}, {"hop": 3, "between_forms": ["B", "one that isn't listed"], "atoms_that_move_A": [["Cu", 3.0]], "Cu_at_the_top": {"height_A": -0.76, "neighbours_A": {"N": [2.06, 2.4, 2.65], "Cu": [2.26, 2.48, 2.52, 2.6], "Y": [2.55]}, "next_atom_beyond_those_A": 2.85, "Voronoi_volume_A3": 13.0, "Bader_charge_e": 0.26}, "top_over_the_lowest_form_eV": {"r²SCAN": 1.05}}, {"hop": 4, "between_forms": ["E", "C"], "atoms_that_move_A": [["Cu", 2.22]], "Cu_at_the_top": {"height_A": -0.68, "neighbours_A": {"N": [2.06, 2.19], "Cu": [2.31, 2.39, 2.41]}, "next_atom_beyond_those_A": 2.72, "Voronoi_volume_A3": 12.9, "Bader_charge_e": 0.34}, "top_over_its_two_ends_eV": {"r²SCAN": [0.19, 0.65]}, "top_over_the_lowest_form_eV": {"r²SCAN": 1.07}}], "lowest_route_along_[-101]": {"highest_hop": 4, "migration_barrier_eV": {"r²SCAN": 1.07, "PBEsol": 1.1, "RPBE": 0.98}}, "lowest_route_along_[1-21]": {"highest_hop": 4, "migration_barrier_eV": {"r²SCAN": 1.07, "PBEsol": 1.1, "RPBE": 0.98}}}, {"defect": "Y as an interstitial, or on a site beside an interstitial Cu atom", "not_calculated": "The learned potential put this defect's forms, and any routes that it found, over 1 eV above another's."}], "result": {"in the perfect crystal": {"carried_in_r²SCAN_by": "Y in place of Cu, with one Cu vacancy", "activation_energy_eV": {"r²SCAN": 1.3, "PBEsol": 1.43, "RPBE": 1.14}}, "along [-101]": {"carried_in_r²SCAN_by": "Y in place of Cu, with one Cu vacancy", "activation_energy_eV": {"r²SCAN": 1.07, "PBEsol": 1.1, "RPBE": 0.98}}, "along [1-21]": {"carried_in_r²SCAN_by": "Y in place of Cu, with one Cu vacancy", "activation_energy_eV": {"r²SCAN": 1.07, "PBEsol": 1.1, "RPBE": 0.98}}, "segregation_energy_eV_negative_if_bound": {"r²SCAN": -2.79, "PBEsol": -2.62, "RPBE": -2.85}, "easiest_top_over_the_lowest_state_in_the_perfect_crystal_eV": {"r²SCAN": -1.72, "PBEsol": -1.52, "RPBE": -1.87}, "easiest_direction_less_the_perfect_crystal_eV": {"r²SCAN": -0.23, "PBEsol": -0.33, "RPBE": -0.15}, "agreement": "The methods agree on the sign. In r²SCAN, PBEsol and RPBE the activation energy is lower along the interface. They span 0.18 eV, or 55% of the largest.", "with_the_segregation_energy_counted": {"about": "That difference plus the segregation energy is the change in the activation energy of the flux of Y, while it's dilute and in equilibrium with the perfect crystal. A strongly bound one soon fills its sites, and then gains less.", "easiest_direction_less_the_perfect_crystal_eV": {"r²SCAN": -3.02, "PBEsol": -2.94, "RPBE": -3.01}, "agreement": "The methods agree on the sign. In r²SCAN, PBEsol and RPBE that flux has a lower activation energy along the interface. They span 0.08 eV, or 3% of the largest."}, "log10_rates": {"about": "The common logarithm of (kT/h) exp(−E/kT), per second, with that activation energy as E. The prefactor is assumed, and entropies and correlation are left out, so it may be off by a few powers of ten.", "at_100_C": {"easiest direction": {"r²SCAN": -1.6, "PBEsol": -2.0, "RPBE": -0.3, "spread": 1.7}, "perfect crystal": {"r²SCAN": -4.7, "PBEsol": -6.4, "RPBE": -2.5, "spread": 3.9}}, "at_400_C": {"easiest direction": {"r²SCAN": 5.1, "PBEsol": 4.9, "RPBE": 5.8, "spread": 0.9}, "perfect crystal": {"r²SCAN": 3.4, "PBEsol": 2.4, "RPBE": 4.6, "spread": 2.2}}}}, "structures": {"of": "Y in place of Cu, with one Cu vacancy, at the interface, relaxed in r²SCAN", "cell_A": [[7.5849, 4.3791, 0.0], [-7.5849, 4.3791, 0.0], [0.0, 0.0, 22.9093]], "interface_at_z_A": 11.45, "symbols": "Ti Ti Ti N N N Ti Ti Ti N N N Ti Ti Ti N N N Cu Cu Cu Cu Cu Cu Cu Cu Cu Cu Cu Cu N N N Ti Ti Ti N N N Ti Ti Ti N N N N N N Ti Ti Ti N N N Ti Ti Ti N N N N N N Ti Ti Ti N N N Ti Ti Ti N N N Cu Cu Cu Cu Cu Cu Cu Cu Cu Cu Cu Cu Cu Cu Cu Cu Cu Cu Cu Cu Cu Cu Cu Cu Cu Cu Cu Cu Cu Cu Cu Cu Cu Cu Cu Cu Cu Cu Cu Cu Cu Cu Cu Cu Cu Cu Cu Cu Cu Cu Cu Cu Cu Cu Cu Cu Cu Cu Cu Cu Cu Cu Cu Cu Cu Cu Cu Cu Cu Cu Y", "lowest_form_A": [[1.69, 2.92, 18.44], [1.68, 0.01, 18.44], [4.21, 1.46, 18.44], [-0.0, 2.92, 19.38], [5.05, 0.01, 19.52], [2.52, 1.47, 19.52], [-0.84, 7.3, 18.44], [-0.85, 4.39, 18.44], [1.68, 5.84, 18.44], [-2.53, 7.3, 19.38], [2.52, 4.38, 19.52], [-0.0, 5.84, 19.52], [4.22, 7.3, 18.44], [4.21, 4.39, 18.44], [6.73, 5.84, 18.44], [2.52, 7.3, 19.38], [7.58, 4.38, 19.52], [5.05, 5.84, 19.52], [-0.0, 2.92, 21.28], [1.27, 0.71, 21.13], [3.8, 0.76, 21.13], [2.5, 2.93, 21.13], [-2.53, 7.3, 21.28], [-1.26, 5.09, 21.13], [1.27, 5.14, 21.13], [-0.03, 7.31, 21.13], [2.52, 7.3, 21.28], [3.8, 5.09, 21.13], [6.33, 5.14, 21.13], [5.03, 7.31, 21.13], [0.07, 2.95, 12.28], [5.07, 0.01, 12.29], [2.58, 1.48, 12.3], [3.4, 0.04, 13.38], [0.88, 1.47, 13.39], [3.43, 2.94, 13.46], [1.71, 0.02, 14.67], [4.24, 1.47, 14.68], [1.7, 2.94, 14.67], [2.54, 1.49, 15.91], [0.03, 2.93, 15.9], [5.08, 0.02, 15.88], [0.85, 1.47, 17.13], [3.38, 2.93, 17.13], [3.38, 0.01, 17.12], [-2.52, 7.34, 12.38], [2.58, 4.42, 12.33], [0.04, 5.85, 12.31], [0.86, 4.44, 13.38], [-1.66, 5.86, 13.28], [0.86, 7.33, 13.28], [-0.82, 4.4, 14.65], [1.71, 5.87, 14.67], [-0.82, 7.32, 14.67], [0.01, 5.86, 15.88], [-2.52, 7.31, 15.91], [2.54, 4.39, 15.91], [-1.67, 5.85, 17.12], [0.85, 7.31, 17.12], [0.85, 4.4, 17.12], [2.57, 7.33, 12.37], [7.59, 4.43, 12.31], [5.09, 5.84, 12.28], [5.93, 4.4, 13.37], [3.4, 5.86, 13.37], [5.95, 7.32, 13.32], [4.24, 4.41, 14.69], [6.76, 5.87, 14.66], [4.25, 7.32, 14.66], [5.08, 5.85, 15.89], [2.53, 7.32, 15.89], [7.61, 4.4, 15.89], [3.38, 5.86, 17.12], [5.9, 7.31, 17.11], [5.91, 4.39, 17.12], [1.21, 2.15, 0.3], [2.47, -0.02, 0.31], [4.99, -0.03, 0.26], [3.71, 2.16, 0.3], [2.4, 1.4, 2.35], [1.14, 3.58, 2.34], [-1.39, 3.59, 2.33], [-0.12, 1.38, 2.33], [1.09, 0.61, 4.38], [-0.18, 2.81, 4.37], [2.35, 2.82, 4.39], [3.6, 0.64, 4.4], [2.3, -0.16, 6.44], [1.03, 2.02, 6.39], [3.55, 2.07, 6.45], [4.79, -0.12, 6.44], [0.89, 3.48, 8.31], [2.21, 1.27, 8.48], [-0.28, 1.28, 8.49], [-1.61, 3.51, 8.44], [3.32, 0.62, 10.59], [0.76, 0.34, 10.51], [-0.66, 2.68, 10.43], [-1.32, 6.52, 0.31], [-0.06, 4.36, 0.3], [2.46, 4.35, 0.26], [1.19, 6.54, 0.3], [-0.12, 5.77, 2.36], [-1.38, 7.96, 2.35], [-3.92, 7.97, 2.35], [-2.66, 5.78, 2.34], [-1.47, 5.02, 4.37], [-2.71, 7.21, 4.41], [-0.18, 7.19, 4.41], [1.09, 5.0, 4.39], [-0.28, 4.27, 6.36], [-1.51, 6.44, 6.47], [1.04, 6.4, 6.46], [2.31, 4.25, 6.44], [-1.48, 7.85, 8.57], [-2.87, 5.7, 8.51], [-4.05, 7.9, 8.51], [-0.21, 6.78, 10.6], [-0.3, 5.61, 8.51], [-1.72, 4.89, 10.52], [-2.78, 7.13, 10.5], [3.74, 6.53, 0.31], [5.0, 4.36, 0.31], [7.52, 4.35, 0.26], [6.24, 6.54, 0.3], [4.93, 5.77, 2.37], [3.67, 7.96, 2.35], [1.14, 7.96, 2.34], [2.41, 5.76, 2.35], [3.62, 5.01, 4.43], [2.36, 7.18, 4.4], [4.88, 7.2, 4.41], [6.15, 5.0, 4.4], [4.86, 4.26, 6.49], [3.57, 6.44, 6.5], [6.09, 6.43, 6.45], [7.36, 4.23, 6.45], [3.5, 7.87, 8.57], [4.79, 5.7, 8.61], [2.22, 5.61, 8.56], [0.99, 7.79, 8.49], [4.6, 7.2, 10.78], [5.97, 4.86, 10.66], [3.55, 5.05, 10.63], [2.19, 7.09, 10.51], [1.85, 3.02, 10.8]], "top_of_the_easiest_route_A": [[1.69, 2.92, 18.44], [1.68, 0.01, 18.44], [4.21, 1.46, 18.44], [-0.0, 2.92, 19.38], [5.05, 0.01, 19.52], [2.52, 1.47, 19.52], [-0.84, 7.3, 18.44], [-0.85, 4.39, 18.44], [1.68, 5.84, 18.44], [-2.53, 7.3, 19.38], [2.52, 4.38, 19.52], [-0.0, 5.84, 19.52], [4.22, 7.3, 18.44], [4.21, 4.39, 18.44], [6.73, 5.84, 18.44], [2.52, 7.3, 19.38], [7.58, 4.38, 19.52], [5.05, 5.84, 19.52], [-0.0, 2.92, 21.28], [1.27, 0.71, 21.13], [3.8, 0.76, 21.13], [2.5, 2.93, 21.13], [-2.53, 7.3, 21.28], [-1.26, 5.09, 21.13], [1.27, 5.14, 21.13], [-0.03, 7.31, 21.13], [2.52, 7.3, 21.28], [3.8, 5.09, 21.13], [6.33, 5.14, 21.13], [5.03, 7.31, 21.13], [0.11, 2.93, 12.29], [5.12, 0.0, 12.31], [2.61, 1.46, 12.32], [3.42, 0.0, 13.35], [0.9, 1.45, 13.37], [3.46, 2.94, 13.46], [1.73, -0.0, 14.66], [4.26, 1.46, 14.68], [1.72, 2.92, 14.67], [2.55, 1.47, 15.9], [0.05, 2.92, 15.9], [5.1, 0.02, 15.89], [0.86, 1.46, 17.12], [3.39, 2.92, 17.13], [3.39, 0.0, 17.12], [-2.51, 7.31, 12.33], [2.6, 4.43, 12.36], [0.06, 5.84, 12.29], [0.89, 4.41, 13.4], [-1.64, 5.84, 13.31], [0.92, 7.31, 13.29], [-0.8, 4.39, 14.66], [1.73, 5.86, 14.68], [-0.8, 7.3, 14.65], [0.03, 5.85, 15.89], [-2.49, 7.31, 15.9], [2.55, 4.38, 15.92], [-1.66, 5.85, 17.12], [0.86, 7.31, 17.12], [0.86, 4.39, 17.12], [2.61, 7.29, 12.32], [7.65, 4.38, 12.29], [5.12, 5.85, 12.32], [5.96, 4.39, 13.32], [3.44, 5.85, 13.39], [5.99, 7.31, 13.34], [4.27, 4.4, 14.69], [6.79, 5.84, 14.66], [4.27, 7.31, 14.67], [5.1, 5.84, 15.89], [2.56, 7.31, 15.9], [7.62, 4.38, 15.88], [3.4, 5.85, 17.12], [5.92, 7.31, 17.12], [5.92, 4.39, 17.12], [1.16, 2.17, 0.31], [2.42, -0.0, 0.31], [4.94, -0.01, 0.26], [3.67, 2.18, 0.29], [2.32, 1.43, 2.36], [1.05, 3.62, 2.34], [-1.48, 3.62, 2.34], [-0.21, 1.42, 2.35], [0.96, 0.68, 4.42], [-0.32, 2.87, 4.38], [2.21, 2.88, 4.38], [3.47, 0.68, 4.41], [2.12, -0.1, 6.48], [0.85, 2.13, 6.44], [3.35, 2.13, 6.43], [4.62, -0.06, 6.47], [0.69, 3.61, 8.41], [1.98, 1.33, 8.49], [-0.52, 1.4, 8.5], [-1.83, 3.58, 8.5], [3.08, 0.47, 10.61], [0.58, 0.6, 10.49], [-0.63, 2.88, 10.46], [-1.37, 6.54, 0.31], [-0.11, 4.38, 0.3], [2.42, 4.37, 0.26], [1.14, 6.56, 0.3], [-0.22, 5.81, 2.36], [-1.48, 8.0, 2.35], [-4.01, 8.01, 2.34], [-2.76, 5.81, 2.34], [-1.6, 5.07, 4.38], [-2.86, 7.26, 4.39], [-0.32, 7.25, 4.41], [0.94, 5.07, 4.4], [-0.46, 4.33, 6.4], [-1.72, 6.52, 6.43], [0.84, 6.5, 6.47], [2.11, 4.31, 6.42], [-1.7, 8.0, 8.52], [-0.61, 5.8, 8.46], [-3.14, 5.76, 8.51], [-4.22, 7.98, 8.42], [-0.53, 7.3, 10.83], [0.44, 5.2, 10.44], [-1.96, 5.04, 10.5], [-2.89, 7.24, 10.45], [3.69, 6.55, 0.32], [4.95, 4.38, 0.31], [7.48, 4.37, 0.26], [6.2, 6.55, 0.3], [4.84, 5.81, 2.37], [3.58, 8.0, 2.36], [1.05, 8.0, 2.35], [2.31, 5.8, 2.35], [3.48, 5.07, 4.41], [2.21, 7.24, 4.41], [4.74, 7.25, 4.42], [6.02, 5.06, 4.41], [4.68, 4.35, 6.45], [3.38, 6.5, 6.5], [5.9, 6.51, 6.46], [7.2, 4.31, 6.47], [3.26, 7.88, 8.63], [4.5, 5.78, 8.6], [1.99, 5.69, 8.51], [0.79, 7.87, 8.59], [4.58, 7.3, 10.82], [5.65, 5.1, 10.56], [2.71, 5.94, 10.78], [2.02, 3.02, 10.8]]}, "notes_on_the_results": {"doubts": ["For Y on a site, at the interface: in its lowest form the two sides have sheared by 0.5 Å, which one defect couldn't do to a wide interface, so its energy depends on the cell's coverage.", "For Y in place of Cu, with one Cu vacancy, at the interface: in its lowest form the two sides have sheared by 0.4 Å, which one defect couldn't do to a wide interface, so its energy depends on the cell's coverage."]}, "run_times": ["search for forms and paths on the learned potential PET-MAD, 14 runs (107 to 147 atoms): 2 to 2,842 s each on 8 vCPUs (AMD EPYC, Intel Xeon).", "search for forms and paths on the learned potential PET-MAD, 2 runs (146 to 148 atoms): 1,896 to 1,914 s each on 16 vCPUs (AMD EPYC, Intel Xeon).", "force constants on the learned potential PET-MAD, from which DFT's optimiser starts, 7 runs (146 to 147 atoms): 54 to 277 s each on 8 vCPUs (AMD EPYC, Intel Xeon).", "r²SCAN relaxations of forms, paths and saddles in the DFT code, 10 runs (146 to 147 atoms): 11 to 103 s each on one H100.", "r²SCAN single point, with a search for lower electronic states, in the DFT code, 16 runs (107 to 147 atoms): 37 to 66 s each on one H100.", "PBEsol stresses of the perfect crystal, for its lattice, in the DFT code (1 atoms): 4 s on 16 vCPUs (AMD EPYC).", "PBEsol single point, with a search for lower electronic states, in the DFT code, 9 runs (107 to 147 atoms): 23 to 32 s each on one H100.", "RPBE stresses of the perfect crystal, for its lattice, in the DFT code (1 atoms): 5 s on 16 vCPUs (AMD EPYC).", "RPBE single point, with a search for lower electronic states, in the DFT code, 9 runs (107 to 147 atoms): 24 to 43 s each on one H100.", "r²SCAN relaxations of forms, paths and saddles in the DFT code, 4 runs (107 to 108 atoms): 246 to 828 s each on 8 vCPUs (AMD EPYC 9755)."]}